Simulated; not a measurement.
{"formula": "LaMg2In", "space_group": "F-43m", "property": "Bader charges", "method": {"name": "r²SCAN, with Bader's analysis of the density", "program": "our DFT code", "known_error": "In our tests on over 100 crystals, our DFT code's and VASP's mean charges of an element differed by 0.01 e in the median, and by about 0.3 e at most, in perchlorates, where our DFT code's match a calculation with all the electrons."}, "notes": ["Sites are numbered by element in the order of the structure's list, and are given only where an element's atoms differ by 0.05 e or more.", "A Bader charge is not an oxidation state: in a salt it's usually smaller, and in an alloy it also counts how the atoms share the space.", "Our own script averages the atoms' charges, and gives any maximum of the density on a bond between two like atoms of a non-metal or metalloid to those atoms.", "Electrons between the atoms, as in an electride, count as an atom's unless the density has a maximum there."], "values": {"mean_charges_e": {"La": 0.89, "Mg": 0.58, "In": -2.04}, "charges_of_unlike_sites_e": {"Mg1": 1.29, "Mg2": -0.14}, "mean_basin_volumes_Å3": {"La": 27.6, "Mg": 16.9, "In": 43.4}}, "structure": {"cell": {"a": 7.486}, "sites": [["La", "4a", 0, 0, 0], ["Mg", "4b", 0.5, 0.5, 0.5], ["Mg", "4c", 0.25, 0.25, 0.25], ["In", "4d", 0.75, 0.75, 0.75]], "relaxed_in": "r²SCAN", "starting_structure": "a calculated one from the Alexandria database"}, "ground_state": {"method": "r²SCAN", "program": "our DFT code", "energy_above_hull_meV_per_atom": 82, "magnetic_order": "none"}, "run_times": {"this_property": ["Our DFT code, r²SCAN single point with Bader charges (4 atoms, 2,000 k-points): 12 s on 4 vCPUs (AMD EPYC)."]}}